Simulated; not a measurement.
{"material": "amorphous Ge₃₇In₂₀Se₄₃", "family": "selector and phase-change alloys", "design": {"base": "Se", "second": "In", "second_percent": 20, "third": "Ge", "third_percent": 37, "fourth": null, "fourth_percent": 0}, "nominal_atomic_percent": {"Ge": 37.0, "In": 20.0, "Se": 43.0}, "method": "One cell of this glass, which learned potentials quenched from the melt and DFT then relaxed. One cell's values scatter about the glass's. The melts were cooled under a load, which was chosen to bring six trial glasses near their measured densities. So fast a quench leaves more disorder than a real glass has, and the composition may really crystallise or unmix. The cells were relaxed in r²SCAN+rVV10 at one k-point, without spin, first by VASP and then more tightly by our DFT code, which moved this cell's atoms by up to 0.25 Å. The density, the neighbours, the spectrum and HSE06's levels are our DFT code's, of the cells as it left them. The moduli, the formation energy and any dielectric constant are VASP's, of the cells as VASP had left them. A cell counts as relaxed if no force is over 0.15 eV/Å. A learned potential proposes how the ions follow a strain or a field, and directions in which it slides are pinned. That can leave one cell's modulus a fifth too high. The moduli are Voigt's averages, an upper bound. Neighbours are counted within 0.4 Å of the sum of their covalent radii but not across four-membered rings, and their means are over the atoms. The mean bond length averages each kind of bond's median. The formation energy is from the elements' crystals and molecules, whose runs had their own cutoff and k-meshes, with no correction. The electrons' responses are plain r²SCAN's. The spectrum is our DFT code's, of independent electrons on a 2×2×2 mesh, with the empty bands raised by HSE06's shift. Tauc's line is fitted where α is 100,000 to 400,000 per cm. The index is at 1550 nm, from that spectrum alone. The index leaves out the defects' absorption, below the Tauc gap or under 0.25 eV in r²SCAN. A nearly gapless cell's index can be a fifth from the others'. In plain r²SCAN this cell's gap is 0.57 eV at Γ, but 0.33 eV on the spectrum's mesh, so a gap at Γ overstates its band gap.", "check_against_measurements": {"summary": "Against measurements on chalcogenide films and glasses, this method's mean error, and its root-mean-square error in a change, were: density 3% low and 4% (32 cases, and 1 with no value); Young's modulus 14% low and 20% (32 cases); index 7% high and 11% (18 cases); dielectric constant κ 4% high and 24% (8 cases, and 2 with no value); Tauc gap 22% low and 29% (27 cases). Over amorphous materials of all sorts, they were 1% high and 2% for 50 bond lengths, and 1% high and 13% for 53 coordination numbers. Between like materials the Tauc gap did no better than predicting no change. There were too few cases to judge dielectric constant κ. No formation energy or thermal conductivity was compared. The check didn't have our DFT code's relaxation, spectra and levels, so the errors with those are untested.", "properties": {"density": {"bar": "met", "least_change_taken_as_resolved": "10%"}, "Young's modulus": {"bar": "missed, with an error in a change of 20%, against a bar of 13% and 44% for predicting no change", "least_change_taken_as_resolved": "22%"}, "refractive index": {"bar": "missed, with an error in a change of 11%, against a bar of 3.5% and 22% for predicting no change", "least_change_taken_as_resolved": "13%"}, "mean bond length": {"bar": "missed, with an error in a change of 2.7% among films, against a bar of 2% and 22% for predicting no change", "least_change_taken_as_resolved": "4%"}, "mean coordination number": {"bar": "missed, with an error in a change of 13% (15% among films), against a bar of 10% and 69% for predicting no change", "least_change_taken_as_resolved": "17%"}}, "failed": {"Tauc gap, between like materials": "an error in a change of 29%, against a bar of 9% and 24% for predicting no change"}}, "atoms_in_the_cell": {"Ge": 37, "In": 20, "Se": 43}, "density_g_per_cm3": 5.28, "youngs_modulus_gpa": null, "mean_coordination": 3.34, "mean_bond_length_angstrom": 2.592, "formation_energy_ev_per_atom": -0.231, "static_dielectric_constant": 24.166, "refractive_index": 3.952, "tauc_gap_ev": 0.668, "bulk_modulus_gpa": null, "shear_modulus_gpa": null, "electronic_dielectric_constant": 13.479, "hse06_gap_between_levels_at_gamma_ev": 0.803, "failures": [], "structure_from_the_learned_potential": {"cubic_cell_side_angstrom": 13.831, "positions_angstrom": {"Ge": [[12.649, 8.503, 13.728], [11.093, 7.909, 9.829], [5.001, 1.834, 5.43], [0.561, 5.93, 10.617], [8.54, 5.035, 8.12], [0.107, 6.992, 3.534], [7.06, 9.274, 5.712], [5.506, 12.742, 8.034], [0.724, 5.075, 8.294], [1.378, 1.95, 12.174], [4.796, 3.989, 0.797], [13.284, 1.729, 0.003], [13.308, 13.291, 9.313], [8.649, 5.394, 2.228], [1.851, 7.583, 5.346], [8.928, 11.507, 3.573], [2.903, 1.241, 4.263], [5.228, 1.417, 7.853], [7.14, 2.808, 8.57], [2.601, 6.174, 7.211], [4.124, 7.1, 8.928], [8.053, 12.997, 7.68], [1.876, 4.425, 12.115], [2.144, 10.007, 12.858], [10.872, 6.231, 7.973], [0.404, 0.603, 7.062], [1.008, 5.135, 0.444], [1.335, 2.608, 8.281], [11.175, 0.389, 13.595], [12.397, 7.009, 11.736], [9.417, 11.737, 6.016], [7.065, 13.127, 3.041], [0.658, 7.436, 1.155], [10.354, 9.038, 0.844], [12.573, 4.074, 0.852], [11.083, 5.299, 12.996], [10.472, 2.284, 1.39]], "In": [[11.905, 13.811, 3.9], [8.276, 0.036, 11.199], [5.614, 8.826, 1.842], [5.517, 11.71, 13.473], [6.959, 1.153, 1.144], [9.643, 6.559, 5.131], [3.209, 0.134, 11.3], [5.306, 5.75, 4.623], [12.374, 9.583, 6.28], [6.15, 9.936, 10.325], [9.52, 3.893, 11.343], [0.214, 10.843, 2.704], [1.49, 9.759, 8.879], [0.836, 2.806, 3.79], [11.8, 12.005, 11.73], [9.245, 3.341, 5.435], [4.438, 10.969, 5.628], [3.409, 0.041, 1.962], [8.917, 9.45, 10.125], [5.56, 4.926, 10.019]], "Se": [[10.81, 3.984, 8.946], [12.092, 8.485, 3.888], [12.802, 1.924, 5.631], [3.915, 8.047, 4.255], [6.318, 6.165, 2.125], [11.767, 12.239, 6.179], [2.592, 4.354, 2.053], [9.453, 12.167, 9.575], [1.765, 12.328, 9.58], [8.345, 3.302, 0.589], [4.593, 1.476, 13.819], [6.351, 13.584, 5.259], [2.885, 12.342, 13.543], [2.043, 13.321, 5.639], [2.494, 8.947, 1.257], [8.104, 6.104, 10.335], [12.568, 9.691, 8.972], [6.498, 3.29, 4.287], [4.362, 9.476, 8.393], [12.763, 4.736, 3.329], [10.937, 11.823, 2.337], [9.65, 1.323, 3.502], [3.562, 2.401, 9.314], [7.895, 12.889, 13.598], [9.004, 1.397, 7.669], [12.943, 5.943, 6.758], [9.778, 10.243, 12.595], [1.262, 9.811, 6.148], [9.357, 6.721, 0.168], [2.215, 7.72, 10.494], [3.381, 4.409, 5.861], [10.566, 1.396, 11.454], [13.591, 10.704, 13.525], [13.745, 1.895, 10.199], [4.147, 5.186, 12.465], [6.904, 6.909, 6.389], [5.173, 11.743, 2.361], [0.129, 0.673, 2.109], [8.176, 9.219, 3.417], [9.339, 9.495, 6.876], [7.143, 2.437, 10.998], [5.62, 12.712, 10.582], [5.416, 9.241, 12.765]]}}, "structure_relaxed_by_dft": {"cubic_cell_side_angstrom": 13.813, "positions_angstrom": {"Ge": [[12.601, 8.317, 13.708], [11.019, 8.048, 9.962], [5.017, 1.712, 5.44], [0.438, 5.762, 10.416], [8.273, 5.462, 7.898], [0.323, 7.057, 3.558], [7.053, 9.356, 5.869], [5.615, 12.652, 8.096], [0.203, 4.944, 8.01], [1.352, 1.84, 12.059], [4.817, 4.057, 0.692], [13.254, 1.55, 13.624], [13.212, 13.231, 9.174], [8.998, 5.164, 2.405], [1.97, 7.625, 5.348], [8.978, 11.632, 3.659], [2.897, 1.172, 4.327], [5.191, 1.317, 7.856], [6.975, 2.942, 8.427], [2.283, 6.045, 7.165], [3.863, 6.988, 8.833], [8.136, 13.162, 7.76], [1.687, 4.337, 12.112], [2.16, 9.937, 12.777], [10.554, 6.341, 8.242], [0.533, 0.665, 7.121], [0.877, 4.898, 0.562], [1.382, 2.709, 8.306], [11.191, 0.187, 13.446], [12.382, 6.898, 11.681], [9.464, 11.851, 6.113], [7.081, 13.159, 3.079], [0.633, 7.246, 1.128], [10.315, 8.681, 0.866], [12.404, 3.747, 0.615], [11.082, 5.104, 12.765], [10.486, 2.081, 1.273]], "In": [[12.008, 13.754, 3.874], [8.207, 0.133, 11.271], [5.581, 8.636, 1.818], [5.536, 11.59, 13.576], [6.946, 1.178, 1.21], [10.226, 7.327, 3.859], [3.126, 0.012, 11.216], [5.415, 5.67, 4.701], [12.331, 9.425, 6.363], [6.097, 9.876, 10.303], [9.49, 3.923, 11.018], [0.811, 10.936, 2.483], [1.484, 9.642, 8.992], [0.962, 2.902, 3.836], [11.801, 11.821, 11.667], [9.324, 3.694, 5.378], [4.35, 10.896, 5.669], [3.356, 13.804, 1.996], [8.87, 9.594, 10.349], [5.379, 4.906, 9.877]], "Se": [[11.13, 4.133, 8.918], [12.605, 8.952, 3.635], [12.874, 1.833, 5.597], [4.092, 8.061, 4.345], [6.753, 6.165, 2.436], [11.837, 12.137, 6.212], [2.704, 4.382, 2.052], [9.45, 12.245, 9.685], [1.707, 12.246, 9.541], [8.417, 3.154, 0.493], [4.571, 1.54, 0.131], [6.39, 13.504, 5.308], [2.902, 12.293, 13.534], [2.127, 13.247, 5.757], [2.495, 8.756, 1.167], [7.8, 6.151, 10.279], [12.549, 9.747, 9.091], [6.489, 3.195, 4.325], [4.298, 9.386, 8.413], [13.129, 4.934, 4.031], [10.953, 11.811, 2.371], [9.823, 1.463, 3.522], [3.597, 2.235, 9.379], [7.844, 12.866, 13.626], [8.966, 1.634, 7.655], [11.822, 6.811, 6.3], [9.68, 10.217, 12.838], [1.244, 9.746, 6.314], [9.374, 6.414, 0.174], [2.108, 7.585, 10.56], [3.438, 4.401, 5.914], [10.524, 1.388, 11.418], [13.533, 10.542, 13.567], [13.674, 1.839, 10.12], [3.971, 5.072, 12.334], [6.682, 6.959, 6.674], [5.175, 11.718, 2.439], [0.206, 0.828, 2.061], [8.136, 9.381, 3.524], [9.258, 9.622, 6.994], [7.128, 2.514, 10.861], [5.562, 12.709, 10.636], [5.236, 9.202, 12.669]]}}, "structure_as_vasp_had_left_it": {"cubic_cell_side_angstrom": 13.826, "positions_angstrom": {"Ge": [[12.594, 8.353, 13.743], [11.037, 8.064, 9.98], [5.046, 1.723, 5.457], [0.436, 5.792, 10.439], [8.296, 5.469, 7.901], [0.277, 7.071, 3.556], [7.059, 9.357, 5.85], [5.635, 12.644, 8.102], [0.2, 4.932, 8.046], [1.36, 1.859, 12.067], [4.834, 4.068, 0.665], [13.278, 1.567, 13.636], [13.248, 13.228, 9.176], [8.904, 5.122, 2.378], [1.936, 7.638, 5.344], [8.978, 11.622, 3.65], [2.929, 1.19, 4.324], [5.22, 1.305, 7.875], [7.011, 2.942, 8.428], [2.26, 6.061, 7.167], [3.865, 6.996, 8.818], [8.157, 13.156, 7.763], [1.694, 4.357, 12.121], [2.154, 9.949, 12.808], [10.59, 6.33, 8.282], [0.558, 0.66, 7.123], [0.892, 4.927, 0.562], [1.407, 2.704, 8.315], [11.22, 0.187, 13.455], [12.39, 6.928, 11.714], [9.479, 11.845, 6.104], [7.076, 13.154, 3.087], [0.631, 7.279, 1.134], [10.301, 8.748, 0.883], [12.433, 3.768, 0.634], [11.09, 5.129, 12.805], [10.522, 2.084, 1.284]], "In": [[12.034, 13.754, 3.875], [8.219, 0.125, 11.287], [5.536, 8.678, 1.823], [5.54, 11.625, 13.569], [6.952, 1.183, 1.231], [10.139, 7.21, 4.06], [3.156, 0.034, 11.246], [5.387, 5.655, 4.683], [12.327, 9.412, 6.36], [6.1, 9.87, 10.311], [9.496, 3.938, 11.055], [0.677, 10.975, 2.529], [1.498, 9.664, 8.983], [0.98, 2.919, 3.857], [11.825, 11.837, 11.637], [9.432, 3.675, 5.427], [4.34, 10.908, 5.648], [3.345, 0.014, 1.975], [8.863, 9.591, 10.32], [5.388, 4.896, 9.855]], "Se": [[11.159, 4.12, 8.955], [12.524, 8.913, 3.633], [12.904, 1.834, 5.602], [4.072, 8.062, 4.357], [6.675, 6.162, 2.381], [11.851, 12.146, 6.21], [2.725, 4.395, 2.045], [9.471, 12.247, 9.683], [1.741, 12.27, 9.546], [8.444, 3.171, 0.493], [4.584, 1.537, 0.096], [6.401, 13.512, 5.323], [2.887, 12.307, 13.541], [2.163, 13.264, 5.745], [2.469, 8.822, 1.214], [7.804, 6.18, 10.265], [12.568, 9.762, 9.103], [6.544, 3.206, 4.372], [4.303, 9.397, 8.393], [13.097, 4.931, 3.959], [10.949, 11.821, 2.351], [9.837, 1.462, 3.529], [3.628, 2.222, 9.402], [7.881, 12.876, 13.665], [9.001, 1.617, 7.679], [11.928, 6.763, 6.376], [9.705, 10.23, 12.806], [1.232, 9.776, 6.291], [9.385, 6.443, 0.206], [2.125, 7.602, 10.564], [3.386, 4.394, 5.903], [10.541, 1.394, 11.432], [13.536, 10.574, 13.574], [13.698, 1.83, 10.12], [3.983, 5.094, 12.325], [6.695, 6.949, 6.647], [5.159, 11.731, 2.437], [0.226, 0.833, 2.061], [8.131, 9.376, 3.498], [9.287, 9.598, 6.967], [7.137, 2.525, 10.875], [5.595, 12.713, 10.663], [5.232, 9.21, 12.693]]}}, "notes_on_the_results": {"why_null": "Values of youngs_modulus_gpa, bulk_modulus_gpa and shear_modulus_gpa that aren't known to be sound are left out."}, "run_times": ["melt and quench on a learned NEP in LAMMPS, and an anneal on PET-MAD-S 1.6, 6 runs (100 atoms): 1,132 to 1,195 s each on 4 vCPUs (AMD EPYC).", "r²SCAN+rVV10 relaxation in our DFT code, 6 runs (100 atoms): 97 to 263 s each on 8 vCPUs (AMD EPYC, Intel Xeon).", "r²SCAN optical spectrum and HSE06 levels in our DFT code, 6 runs (100 atoms): 91 to 157 s each on 16 vCPUs (AMD EPYC)."]}